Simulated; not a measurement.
{"formula": "Y10RuCd3", "space_group": "P6_3/mmc", "property": "Mössbauer parameters", "of": {"nucleus": "99Ru"}, "method": {"name": "r²SCAN", "program": "dft", "known_error": "In our tests its isomer shifts missed 11 measured ones by 0.06 mm/s on average, of a range of 1.9."}, "notes": ["The parameters are for atoms at rest. Velocities are for the γ ray of 89.4 keV. The coupling is eQVzz, for the excited level's tabulated quadrupole moment Q of +231 mb (Stone, IAEA, INDC(NDS)-0833, 2021).", "The hyperfine field rests on the calculated magnetic order, leaves out its orbital and dipolar parts, which can be as large, and isn't given as a value. In our tests on two oxides, with parallel spins, it was 0.9 and 2.9 times the measured one.", "The isomer shift is against Ru metal, from the density at the nucleus by a straight line that is fitted to the measured shifts of 11 sites. Four of those are complex ions, which we calculated in salts of our own choice. We haven't compared this nucleus's calculated couplings with measured ones.", "The gradients are those of the magnetic state, whose order, uneven filling of the orbitals or slight distortion can give a site a gradient or an asymmetry that the structure's symmetry forbids."], "caution": "The crystal's structure or ground state is in some doubt; see the notes after the results.", "values": {"sites": {"Ru": {"isomer_shift_mm_per_s": 0.34, "quadrupole_coupling_mm_per_s": 0.88, "Vzz_1e21_V_per_m2": 11.3, "asymmetry": 0, "Vzz_axis": "along c", "contact_hyperfine_field_T": null}}}, "structure": {"cell": {"a": 9.682, "c": 9.782}, "sites": [["Y", "2a", 0, 0, 0], ["Y", "6h", 0.5417, 0.0834, 0.25], ["Y", "12k", 0.21, 0.42, 0.0619], ["Ru", "2c", "1/3", "2/3", 0.25], ["Cd", "6h", 0.8853, 0.7706, 0.25]], "relaxed_in": "r²SCAN", "starting_structure": "a calculated one from the Materials Project"}, "ground_state": {"method": "r²SCAN", "program": "dft", "energy_above_hull_meV_per_atom": 0, "magnetic_order": "ferromagnetic", "kind_of_order_is_decided_in_this_method": false}, "notes_on_the_results": {"notes": ["At Ru the calculation gives a contact hyperfine field of −8.3 T, counted as positive along the crystal's net spin moment.", "By Löwdin's projections, Ru's d orbitals hold 7.63 electrons, and dxy + dx²−y² − (dxz + dyz)/2 − dz² is −0.04, with z along the axis of Vzz. These counts move charge from anions to cations, so they compare only between sites with like neighbours, and to about 0.03 electron. A positive imbalance makes Vzz more positive, but uneven p orbitals, which aren't counted, often outweigh it.", "The remaining notes are on the crystal's structure and ground state.", "The magnetic order is undecided, since the lowest states are too close to rank with confidence. DFT often gives a metal weak moments that the real one lacks, so this one's may not be real."]}, "run_times": {"this_property": ["r²SCAN single point with electric field gradients, 2 runs (28 atoms, spin-polarised): 80 s (5×5×5 k-mesh) and 2.4 min (162 k-points) on 16 vCPUs.", "r²SCAN single point (28 atoms, 5×5×5 k-mesh, spin-polarised): 1.7 min on 16 vCPUs (AMD EPYC).", "Together these used 86 vCPU-minutes."]}}